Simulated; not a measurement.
{"formula": "LaAgW2O8", "space_group": "P-1", "property": "Bader charges", "method": {"name": "r²SCAN, with Bader's analysis of the density", "program": "our DFT code", "known_error": "In our tests on over 100 crystals, our DFT code's and VASP's mean charges of an element differed by 0.01 e in the median, and by about 0.3 e at most, in perchlorates, where our DFT code's match a calculation with all the electrons."}, "notes": ["Sites are numbered by element in the order of the structure's list, and are given only where an element's atoms differ by 0.05 e or more.", "A Bader charge is not an oxidation state: in a salt it's usually smaller, and in an alloy it also counts how the atoms share the space.", "Our own script averages the atoms' charges, and gives any maximum of the density on a bond between two like atoms of a non-metal or metalloid to those atoms.", "The values leave out spin–orbit coupling.", "The remaining notes are on the crystal's structure and ground state.", "r²SCAN puts Cu's and Ag's filled d levels too high, so such a compound's gap is typically 0.8 to 1.5 eV too narrow, and can close."], "values": {"mean_charges_e": {"Ag": 0.75, "La": 2.3, "W": 3.06, "O": -1.15}, "charges_of_unlike_sites_e": {"O1": -1.24, "O2": -1.07, "O3": -1.09, "O4": -1.19}, "mean_basin_volumes_Å3": {"Ag": 18.8, "La": 18.6, "W": 9.3, "O": 13.7}}, "structure": {"cell": {"a": 5.18, "b": 5.892, "c": 6.502, "alpha": 64.84, "beta": 68.47, "gamma": 87.22}, "sites": [["Ag", "1a", 0, 0, 0], ["La", "1e", 0.5, 0.5, 0], ["W", "2i", 0.2646, 0.8291, 0.4765], ["O", "2i", 0.1253, 0.1806, 0.3197], ["O", "2i", 0.2452, 0.7314, 0.2601], ["O", "2i", 0.2888, 0.5386, 0.7112], ["O", "2i", 0.38, -0.0207, 0.7091]], "relaxed_in": "r²SCAN", "starting_structure": "a calculated one from the Alexandria database"}, "ground_state": {"method": "r²SCAN", "program": "our DFT code", "energy_above_hull_meV_per_atom": 33, "magnetic_order": "none"}, "notes_on_the_results": {"notes": ["The remaining notes are on the crystal's structure and ground state.", "The crystal lies 33 meV per atom above another structure of this formula, one built by analogy with a form of GdAgW₂O₈, in space group C2/m."]}, "run_times": {"this_property": ["Our DFT code, r²SCAN single point with Bader charges (12 atoms, 280 k-points): 15 s on 16 vCPUs (AMD EPYC)."]}}